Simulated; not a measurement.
{"formula": "CaY3Ru", "space_group": "P2_1/m", "property": "relaxed structure and formation energy", "method": {"name": "r²SCAN", "program": "dft", "known_error": "On alloys and other crystals with few anions or none in our tests, it missed measured formation enthalpies by 0.05 eV per atom and volumes by 1.5% on average. Its competing phases and elements may have used any of our builds. Put on one zero, their energies agreed within 0.13 meV per atom in nine of ten, but about one magnetic run in fifty ended in another state."}, "notes": ["A learned potential took the relaxation's first steps, and DFT finished it. No distortion of lower symmetry was looked for, except any that an order of spins or orbitals brings, so the crystal may be unstable against one.", "The hull is built from a list of measured and predicted phases of these elements, in the same method. Most of those were relaxed by a learned potential and then loosely by DFT, which in a few left the potential's cell as it was.", "In our tests the cohesive energies of 22 transition metals missed by 0.4 eV per atom on average, and a compound carries its elements' errors in proportion.", "The states at the Fermi level are averaged over about 0.1 eV.", "A label such as Y1 counts that element's sites, in the structure's order.", "The formation energy is relative to fcc Ca, hcp Y (ferromagnetic in r²SCAN, unlike the real metal; the moments lower that metal by about 40 meV per Y atom) and hcp Ru.", "Our list of phases has no other structure of this formula, so none was compared."], "caution": "Some of these results are doubtful; see the notes after them.", "values": {"formation_energy_eV_per_atom": -0.171, "energy_above_hull_meV_per_atom": 64, "cohesive_energy_eV_per_atom": 4.32, "band_gap_eV": 0.0, "states_at_fermi_level_per_eV_per_atom": 1.01, "unenhanced_sommerfeld_coefficient_mJ_per_K2_per_mol_of_atoms": 2.38, "density_g_per_cm3": 4.5, "volume_Å3_per_atom": 30.12, "magnetic_order": "ferromagnetic", "kind_of_order_is_decided_in_this_method": false, "net_moment_μB_per_formula_unit": 0.32, "dimensions_of_bonding": 3, "is_polar": false, "nearest_neighbours_Å": {"Y–Ru": 2.83, "Ca–Y": 3.61}, "neighbours": {"Ca": "8 Y at 3.61 to 3.84 Å and 4 Ca (2 at 3.73 and 2 at 3.82 Å)", "Y1": "2 Ru at 2.85 Å (82° apart), 6 Y at 3.48 to 3.82 Å and 3 Ca (1 at 3.61 and 2 at 3.79 Å)", "Y2": "3 Ru at 2.89 Å, 7 Y at 3.38 to 3.73 Å and 3 Ca (2 at 3.74 and 1 at 3.84 Å)", "Y3": "2 Ru at 2.83 Å (82° apart), 9 Y at 3.48 to 3.82 Å and 2 Ca at 3.83 Å", "Ru": "7 Y (2 at 2.83, 2 at 2.85 and 3 at 2.89 Å)"}, "shortest_distances_of_other_pairs_Å": {"Ru–Ru": 3.73}, "lowest_mixture_of_other_formulas": [{"formula": "Y3Ru", "space_group": "Pnma", "share_of_atoms": 0.8, "formation_energy_eV_per_atom": -0.293, "structure_is_from": "the Materials Project"}, {"formula": "Ca", "share_of_atoms": 0.2}], "energy_above_that_mixture_meV_per_atom": 64}, "structure": {"cell": {"a": 9.043, "b": 3.727, "c": 9.25, "beta": 104.97}, "sites": [["Ca", "2e", 0.0243, 0.25, 0.1849], ["Y", "2e", 0.1981, 0.25, 0.5826], ["Y", "2e", 0.3394, 0.25, 0.9756], ["Y", "2e", 0.5964, 0.25, 0.6687], ["Ru", "2e", 0.5957, 0.25, 0.2384]], "relaxed_in": "r²SCAN", "before_relaxation": {"source": "a calculated one from the Open Quantum Materials Database", "space_group": "P2_1/m", "cell": {"a": 8.901, "b": 3.764, "c": 9.097, "beta": 104.04}, "sites": [["Ca", "2e", 0.0222, 0.25, 0.184], ["Y", "2e", 0.1954, 0.25, 0.5809], ["Y", "2e", 0.338, 0.25, 0.9753], ["Y", "2e", 0.5994, 0.25, 0.6663], ["Ru", "2e", 0.597, 0.25, 0.243]]}}, "notes_on_the_results": {"notes": ["The magnetic order is undecided, since a rougher run with opposed spins, which are slight within the atomic spheres, ended near or below parallel spins and wasn't followed up. DFT often gives a metal weak moments that the real one lacks, so this one's may not be real."]}, "run_times": {"relaxation_and_ground_state": ["The learned potential PET-MAD, first guess at the structure, which DFT may not use (10 atoms): 11 s on 4 vCPUs (Intel Xeon).", "r²SCAN single point, 2 runs (10 atoms): 15 s (100 k-points, light settings) and 28 s (30 k-points, spin-polarised) on 4 vCPUs (AMD EPYC).", "r²SCAN single point, 11 runs (10 atoms): from 11 s (100 k-points, spin-polarised, light settings) to 52 s (330 k-points, spin-polarised) on 16 vCPUs, summing to 5.0 min.", "r²SCAN relaxation, 2 runs (10 atoms): 21 s (330 k-points, 4 steps) and 2.9 min (120 k-points, spin-polarised, 11 steps) on 16 vCPUs (AMD EPYC).", "r²SCAN single point with band energies (10 atoms, 330 k-points, bands at 234 k-points, spin-polarised): 71 s on 16 vCPUs (AMD EPYC).", "Together these used 2.6 vCPU-hours."]}}